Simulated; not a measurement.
{"material": "amorphous Si₃₉Te₆₁", "family": "selector and phase-change alloys", "design": {"base": "Te", "second": "Si", "second_percent": 39, "third": null, "third_percent": 0, "fourth": null, "fourth_percent": 0}, "nominal_atomic_percent": {"Si": 39.0, "Te": 61.0}, "method": "A learned potential (a NEP) cooled 6 melts of about 100 atoms (starting temperature 1200 K) at 0.7 K/ps, under 0.3 GPa, and another, PET-MAD, annealed them. r²SCAN+rVV10 then relaxed each glass's atoms and volume at 0 K. The melts were cooled under a load, which was chosen to bring six trial glasses near their measured densities. So fast a quench leaves more disorder than a real glass has, and the composition may really crystallise or unmix. VASP then calculated the cells in r²SCAN+rVV10 at one k-point, without spin. A cell counts as relaxed if no force is over 0.15 eV/Å. A learned potential proposes how the ions follow a strain or a field, and directions in which it slides are pinned. That can leave one cell's modulus a fifth too high. The moduli are Voigt's averages, an upper bound. Neighbours are counted within 0.4 Å of the sum of their covalent radii but not across four-membered rings, and their means are over the atoms. The mean bond length averages each kind of bond's median. The formation energy is from the elements' crystals and molecules, whose runs had their own cutoff and k-meshes, with no correction. The electrons' responses are plain r²SCAN's. The spectrum is of independent electrons on a finer mesh, with the empty bands raised by HSE06's shift. Tauc's line is fitted where α is 100,000 to 400,000 per cm. The index is at 1550 nm, from that spectrum alone. The index leaves out the defects' absorption, below the Tauc gap or under 0.25 eV in r²SCAN. A nearly gapless cell's index can be a fifth from the others'.", "check_against_measurements": {"summary": "Against measurements on chalcogenide films and glasses, this method's mean error, and its root-mean-square error in a change, were: density 3% low and 4% (32 cases, and 1 with no value); Young's modulus 14% low and 20% (32 cases); index 7% high and 11% (18 cases); dielectric constant κ 4% high and 24% (8 cases, and 2 with no value); Tauc gap 22% low and 29% (27 cases). Over amorphous materials of all sorts, they were 1% high and 2% for 50 bond lengths, and 1% high and 13% for 53 coordination numbers. Between like materials the Tauc gap did no better than predicting no change. There were too few cases to judge dielectric constant κ. No formation energy or thermal conductivity was compared.", "properties": {"density": {"bar": "met", "least_change_taken_as_resolved": "10%"}, "Young's modulus": {"bar": "missed, with an error in a change of 20%, against a bar of 13% and 44% for predicting no change", "least_change_taken_as_resolved": "22%"}, "refractive index": {"bar": "missed, with an error in a change of 11%, against a bar of 3.5% and 22% for predicting no change", "least_change_taken_as_resolved": "13%"}, "mean bond length": {"bar": "missed, with an error in a change of 2.7% among films, against a bar of 2% and 22% for predicting no change", "least_change_taken_as_resolved": "4%"}, "mean coordination number": {"bar": "missed, with an error in a change of 13% (15% among films), against a bar of 10% and 69% for predicting no change", "least_change_taken_as_resolved": "17%"}}, "failed": {"Tauc gap, between like materials": "an error in a change of 29%, against a bar of 9% and 24% for predicting no change"}}, "remarks": ["Tauc's line is fitted to the cells' mean r²SCAN spectrum of independent electrons, raised by that much, where α is 100,000 to 400,000 cm⁻¹."], "density_g_per_cm3": {"mean": 4.296, "standard_error": 0.026, "cells": 6}, "youngs_modulus_gpa": {"mean": 21.602, "standard_error": 1.154, "cells": 6}, "refractive_index": {"mean": 3.02, "standard_error": 0.046, "cells": 4}, "static_dielectric_constant": {"mean": 11.312, "standard_error": 0.692, "cells": 4}, "tauc_gap_ev": {"mean": 1.134, "standard_error": 0.099, "cells": 4}, "mean_coordination": {"mean": 2.79, "standard_error": 0.007, "cells": 6}, "mean_bond_length_angstrom": {"mean": 2.519, "standard_error": 0.001, "cells": 6}, "formation_energy_ev_per_atom": {"mean": 0.027, "standard_error": 0.005, "cells": 6}, "reuss_lower_bound_on_youngs_modulus_gpa": 19.99, "neighbours": {"Si": {"Si": {"number": 1.137, "median_distance_angstrom": 2.36}, "Te": {"number": 2.859, "median_distance_angstrom": 2.535}}, "Te": {"Si": {"number": 1.828, "median_distance_angstrom": 2.535}, "Te": {"number": 0.191, "median_distance_angstrom": 2.804}}}, "spectrum": {"note": "Near and below the gap it includes the defect states that so fast a quench leaves.", "photon_energy_ev": [0.1, 0.6, 1.1, 1.6, 2.1, 2.6, 3.1, 3.6, 4.1], "epsilon_2": [0.0, 0.0, 0.503, 1.991, 4.323, 6.594, 7.93, 8.542, 9.438]}, "notes_on_the_results": {"remarks": ["HSE06's highest filled and lowest empty levels at Γ, which may be a defect's, lie 1.08, 1.00, 0.93, 1.31 eV apart in the cells. It puts the six levels on each side of the gap 0.40 eV further apart, on average, than r²SCAN does.", "The cells' own indices are 2.958, 3.023, 3.147, 2.950, and those cells' mean density is 4.307 g/cm³."]}, "run_times": ["melt and quench on a learned NEP in LAMMPS, and an anneal on PET-MAD-S 1.6, 6 runs (100 atoms): 604 to 713 s each on 4 vCPUs (AMD EPYC).", "r²SCAN+rVV10 relaxation in VASP, 6 runs (100 atoms): 422 to 816 s each on 16 vCPUs (AMD EPYC, Intel Xeon).", "r²SCAN response to a field in VASP, 4 runs (100 atoms): 1,151 to 1,958 s each on 16 vCPUs (AMD EPYC, Intel Xeon).", "r²SCAN+rVV10 force constants in VASP, 4 runs (100 atoms): 496 to 1,152 s each on 16 vCPUs (AMD EPYC, Intel Xeon).", "r²SCAN+rVV10 elastic constants in VASP, 6 runs (100 atoms): 764 to 1,088 s each on 16 vCPUs (AMD EPYC, Intel Xeon).", "HSE06 levels in VASP, 4 runs (100 atoms): 130 to 234 s each on 16 vCPUs (AMD EPYC, Intel Xeon).", "r²SCAN optical spectrum in VASP, 4 runs (100 atoms): 434 to 732 s each on 16 vCPUs (AMD EPYC, Intel Xeon)."]}